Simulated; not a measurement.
{"formula": "Cu2AgAu", "space_group": "P4/mmm", "property": "orbital make-up of the electronic states", "method": {"name": "r²SCAN, with Löwdin's projections of the states", "program": "our DFT code", "known_error": "In our tests on 61 crystals, our DFT code and VASP agreed within 0.05 eV on a centre and 1 point on a share nine times in ten, but another choice of orbitals often changes a share by 10 to 60% of itself, and typically moves a centre by 0.1 eV, or by 0.3 for an early metal's d and 0.7 for a metal's p."}, "notes": ["Our DFT code projects the states on free atoms' orbitals, made orthogonal by Löwdin's method, and our own script averages over energy, so counts and shares are approximate.", "A shell's centre is the mean energy of the middle 80% of its filled states, over all its element's atoms, and its marks are the means around their 10% and 90% points. Its count includes its share of the bonds, so a formally empty shell has one too.", "Energies are from the Fermi level, and states are counted down to −12 eV. A shell may have gaps between its marks, so its centre is a mean and needn't be a level. Weight in a distant band can pull a mark far out, and the centre too.", "Densities of states are of both spins, and are converged to about 5%, except beside narrow peaks and in dips. Those at the Fermi level are averaged over about 0.1 eV, so beside a steep edge they take in its tail.", "These states are calculated without spin–orbit coupling, which would split Au 5d."], "caution": "Some of these results are doubtful; see the notes after them.", "structure": {"cell": {"a": 4.018, "c": 3.58}, "sites": [["Cu", "2e", 0, 0.5, 0.5], ["Ag", "1a", 0, 0, 0], ["Au", "1c", 0.5, 0.5, 0]], "relaxed_in": "r²SCAN", "starting_structure": "a calculated one from the Alexandria database"}, "values": {"filled_shells": {"Cu 3d": {"electrons_per_atom": 9.8, "centre_eV": -2.56, "lower_mark_eV": -4.3, "upper_mark_eV": -1.8}, "Ag 4d": {"electrons_per_atom": 9.8, "centre_eV": -5.15, "lower_mark_eV": -6.5, "upper_mark_eV": -3.0}, "Au 5d": {"electrons_per_atom": 9.7, "centre_eV": -4.92, "lower_mark_eV": -6.4, "upper_mark_eV": -2.5}}, "states_at_the_fermi_level_per_eV_per_atom": 0.27, "mean_states_per_eV_per_atom_in_ranges_from_the_fermi_level": {"−1.5 to 0 eV": 0.29, "−0.3 to 0 eV": 0.24, "0 to 0.3 eV": 0.27, "0 to 1.5 eV": 0.26}, "shares_at_the_fermi_level_percent": {"Cu 3d": 16, "Au 5d": 8, "Ag 4d": 5, "the rest": 72}, "states_at_the_fermi_level_per_eV_per_atom_of_its_element": {"Cu 3d": 0.088, "Ag 4d": 0.049, "Au 5d": 0.082}}, "ground_state": {"method": "r²SCAN", "program": "our DFT code", "energy_above_hull_meV_per_atom": 59, "magnetic_order": "none"}, "notes_on_the_results": {"notes": ["Within 1.5 eV of the Fermi level the density of states, per eV and atom and averaged over about 0.1 eV, is highest (0.48) at the lower end of that range. Within 1.5 eV of the Fermi level it is lowest (0.24) at −0.20 eV.", "The rest of the states lies in shells that aren't named, such as most elements' outer s, or in no orbital, as between the atoms. At the Fermi level it is so large that the named shells are a poor description. Most metals' empty p shells aren't projected on, so their neighbours' counts and shares take in part of that weight."]}, "run_times": {"this_property": ["Our DFT code, r²SCAN single point with density of states (4 atoms, 810 k-points, 4,608-point k-mesh for the density of states): 24 s on 4 vCPUs (AMD EPYC)."]}}